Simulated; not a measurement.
{"formula": "C13H9N3O4Se", "space_group": "P-1", "property": "refractive index and optical absorption", "method": {"name": "r²SCAN+rVV10 by independent particles, moved to HSE06's gap, without excitons, local fields, phonons or spin–orbit coupling", "program": "dft", "known_error": "In our tests on three crystals of molecules or rare-gas atoms the refractive index was 6 to 9% too high, partly because their relaxed cells are denser than the measured ones."}, "notes": ["Local fields, which are strong in a molecule or a molecular ion, would lower the index most along its bonds, and can halve the birefringence, though they hardly changed a carbonate's.", "The onsets rest on HSE06's gap, which is too narrow in such crystals, and leave out excitons, which lower a real edge and so take back much of that error, or reverse it. In our two tests, that gap lay 0.3 and 0.4 eV above the measured edge of absorption.", "Coordinates of k are in the reciprocal axes of the conventional cell.", "The remaining notes are on the crystal's structure and ground state.", "In a crystal of molecules, the gap in r²SCAN+rVV10 was typically 35 to 45% narrower than by G₀W₀ in our tests."], "structure": {"cell": {"a": 6.56, "b": 6.749, "c": 14.837, "alpha": 97.04, "beta": 94.76, "gamma": 109.45}, "sites": [["C", "2i", 0.0068, 0.159, 0.1446], ["C", "2i", 0.0462, 0.3453, 0.739], ["C", "2i", 0.0386, 0.6658, 0.1784], ["C", "2i", 0.0571, 0.1711, 0.2406], ["C", "2i", 0.0877, 0.6805, 0.3423], ["C", "2i", 0.1723, 0.1881, 0.0917], ["C", "2i", 0.2613, 0.7076, 0.18], ["C", "2i", 0.2805, 0.2119, 0.2793], ["C", "2i", 0.3108, 0.721, 0.3422], ["C", "2i", 0.3906, 0.225, 0.1299], ["C", "2i", 0.3991, 0.7375, 0.2602], ["C", "2i", 0.446, 0.2348, 0.2217], ["C", "2i", 0.4589, 0.7424, 0.4269], ["H", "2i", 0.0643, 0.3594, 0.8859], ["H", "2i", 0.0177, 0.6673, 0.4058], ["H", "2i", 0.1595, 0.8714, 0.8847], ["H", "2i", 0.1382, 0.1827, 0.0186], ["H", "2i", 0.2186, 0.3778, 0.7378], ["H", "2i", 0.3901, 0.7449, 0.749], ["H", "2i", 0.4275, 0.2221, 0.7404], ["H", "2i", 0.4801, 0.7516, 0.5558], ["H", "2i", 0.514, 0.2449, 0.0841], ["O", "2i", 0.232, 0.7, 0.0237], ["O", "2i", 0.3506, 0.2444, 0.5744], ["O", "2i", 0.3662, 0.7432, 0.5027], ["O", "2i", 0.451, 0.2546, 0.9041], ["N", "2i", 0.0871, 0.8505, 0.6999], ["N", "2i", 0.3133, 0.2252, 0.3699], ["N", "2i", 0.3541, 0.7188, 0.094], ["Se", "2i", 0.0554, 0.1829, 0.4111]], "relaxed_in": "r²SCAN+rVV10", "starting_structure": "a measured one from the Crystallography Open Database"}, "values": {"refractive_index_at_long_wavelengths": 1.94, "electronic_permittivity": 3.76, "refractive_index_at_589_nm": 2.05, "refractive_index_at_589_nm_by_polarisation": {"nearly perpendicular to the ac plane": 1.58, "at 21° from a": 2.12, "at 14° from c": 2.36}, "birefringence_at_long_wavelengths": 0.643, "birefringence_at_589_nm": 0.784, "abbe_number": 10, "onset_of_direct_absorption_at_1_per_μm_eV": 3.16, "onset_above_band_gap_eV": 0.08, "onset_of_direct_absorption_at_10_per_μm_eV": 3.39, "direct_absorption_at_589_nm_per_μm": 0, "efficiency_of_an_ideal_solar_cell_0.5_μm_thick_by_direct_absorption_percent": 3.0}, "ground_state": {"method": "r²SCAN+rVV10", "program": "dft", "energy_above_hull_meV_per_atom": 359, "magnetic_order": "none"}, "notes_on_the_results": {"notes": ["Every transition is moved up by 0.74 eV, which makes the least direct gap 3.11 eV, as in HSE06. The band gap in HSE06 is 3.08 eV, and without phonons nothing is absorbed between the two.", "The transition across r²SCAN+rVV10's least direct gap, at the zone-boundary point k = (0.5, −0.5, 0.5), is forbidden or nearly so: its Kane energy 2|p|²/m is under 0.01 eV. The first transition at that point whose mean Kane energy is 1 eV or more lies 0.73 eV higher.", "Some polarisation reaches 1 per μm at 3.14 eV, and at 3.50 eV all of them do, a spread of 0.37 eV. The first polarisation lies at 37° from b and the last nearly perpendicular to the ac plane, 54° apart.", "Up to 10 eV, the mean ε₂, smoothed by 0.1 eV, has 7 peaks, of which the lowest in energy and the most prominent are 4.8 at 3.8 eV, 4.2 at 5.5 eV, 4.3 at 6.2 eV and 1.9 at 9.4 eV.", "Sunlight (AM1.5G) offers 1.4 mA/cm² above the band gap of 3.08 eV, of which a film 500 nm thick on a mirror, with no reflection at its front, absorbs 1.2. With only the radiative loss of a perfect absorber with that gap, a film's efficiency would be 3.0%.", "The remaining notes are on the crystal's structure and ground state.", "Its volume ends 7% smaller than in the measured structure from which it began. The calculation leaves out thermal and zero-point expansion."]}, "run_times": {"this_property": ["HSE06 single point with band energies (60 atoms, 18 k-points, bands at 9 k-points): 57 s on 32 vCPUs (Intel Xeon).", "r²SCAN+rVV10 single point with independent-particle optics (60 atoms, 32 k-points, 16-point k-mesh for the optics, 263 bands, k·p interpolation between the k-points): 4.4 min on 16 vCPUs (Intel Xeon).", "r²SCAN+rVV10 single point with independent-particle optics (60 atoms, 32 k-points, 1 k-point for the optics, 78 empty bands): 47 s on 16 vCPUs (Intel Xeon).", "Together these used 1.9 vCPU-hours."]}}